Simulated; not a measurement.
{"formula": "CsB3O5", "space_group": "P2_12_12_1", "property": "orbital make-up of the electronic states", "method": {"name": "r²SCAN, with Löwdin's projections of the states", "program": "our DFT code", "known_error": "In our tests on 61 crystals, our DFT code and VASP agreed within 0.05 eV on a centre and 1 point on a share nine times in ten, but another choice of orbitals often changes a share by 10 to 60% of itself, and typically moves a centre by 0.1 eV, or by 0.3 for an early metal's d and 0.7 for a metal's p."}, "notes": ["Our DFT code projects the states on free atoms' orbitals, made orthogonal by Löwdin's method, and our own script averages over energy, so counts and shares are approximate.", "A shell's centre is the mean energy of the middle 80% of its filled states, over all its element's atoms, and its marks are the means around their 10% and 90% points. Its count includes its share of the bonds, so a formally empty shell has one too.", "What a shell has below the lowest energy that is counted, as in the 2s bands of N, O and F, is left out, so its count can be short.", "Energies are from the valence-band top, and states are counted down to −12 eV, or −17 for Cs 5p. A shell may have gaps between its marks, so its centre is a mean and needn't be a level. Weight in a distant band can pull a mark far out, and the centre too.", "The shares of the highest filled and the lowest empty state are means over any states that are degenerate with them. Those within 0.3 eV can differ, since a flatter band nearby can outweigh that state.", "The empty d shell of Cs isn't projected on, so the other atoms' shares take in part of that weight.", "These states are calculated without spin–orbit coupling, which would split Cs 5p.", "The remaining notes are on the crystal's structure and ground state.", "The gap in r²SCAN is typically 20 to 30% too narrow, by our tests."], "caution": "Some of these results are doubtful; see the notes after them.", "values": {"filled_shells": {"Cs 5p": {"electrons_per_atom": 5.9, "centre_eV": -6.04, "lower_mark_eV": -6.5, "upper_mark_eV": -5.2}, "B 2p": {"electrons_per_atom": 1.1, "centre_eV": -4.76, "lower_mark_eV": -7.2, "upper_mark_eV": -1.9}, "O 2p": {"electrons_per_atom": 4.9, "centre_eV": -2.7, "lower_mark_eV": -7.0, "upper_mark_eV": -0.4}}, "shares_within_0.3_eV_of_the_valence_band_top_percent": {"O 2p": 96, "B 2p": 2, "the rest": 3}, "shares_within_0.3_eV_of_the_conduction_band_bottom_percent": {"O 2p": 2, "B 2p": 1, "the rest": 97}, "shares_of_the_highest_filled_state_percent": {"O 2p": 96, "B 2p": 1, "the rest": 2}, "shares_of_the_lowest_empty_state_percent": {"O 2p": 1, "B 2p": 1, "the rest": 99}}, "structure": {"cell": {"a": 6.047, "b": 8.48, "c": 9.599}, "sites": [["Cs", "4a", 0.0072, 0.2359, 0.1326], ["B", "4a", 0.0306, 0.9255, 0.8038], ["B", "4a", 0.071, 0.1472, 0.6445], ["B", "4a", 0.2364, 0.6275, 0.033], ["O", "4a", 0.0447, 0.7697, 0.7745], ["O", "4a", 0.0891, 0.5619, 0.944], ["O", "4a", 0.1277, 0.4804, 0.6026], ["O", "4a", 0.1682, 0.03, 0.7387], ["O", "4a", 0.2502, 0.2159, 0.5608]], "relaxed_in": "r²SCAN", "starting_structure": "a measured one from the Crystallography Open Database"}, "ground_state": {"method": "r²SCAN", "program": "our DFT code", "energy_above_hull_meV_per_atom": 0, "magnetic_order": "none"}, "notes_on_the_results": {"notes": ["The highest energy at which Cs 5p holds most of the states is −5.71 eV, with no empty range between that and the next filled states.", "The rest of the states lies in shells that aren't named, such as most elements' outer s, or in no orbital, as between the atoms. At the conduction-band bottom it is so large that the named shells are a poor description. Most metals' empty p shells aren't projected on, so their neighbours' counts and shares take in part of that weight."]}, "run_times": {"this_property": ["Our DFT code, r²SCAN single point with density of states (36 atoms, 36 k-points, 378-point k-mesh for the density of states): 89 s on 16 vCPUs (AMD EPYC)."]}}